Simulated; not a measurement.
{"material": "amorphous SiO₂/largely crystalline HfO₂ with an oxide layer of 50% Al and 50% Zr", "family": "dipole layers between amorphous silica and largely crystalline hafnia", "design": {"dopant": "Al", "codopant": "Zr", "share": 50}, "added_cations_1e14_per_cm2": {"Al": 3.63, "Zr": 3.63}, "method": "Learned potentials made this structure. NEP89 quenched the two films, and PET-MAD relaxed them, and then, with every mass set to 25 u, melted the middle of the stack at 5000 K, held it at 3200 K for 4.5 ps, cooled it to 1400 K in 9 ps and then to 100 K, and relaxed it. r²SCAN at 500 eV (PAW, Γ point, dipole correction) then relaxed it for up to 12 steps, towards 0.12 eV/Å. Atoms tagged 0 stayed where the potentials put them, and those tagged 2 moved as one body. The undoped stacks' and crystalline oxides' values were calculated beforehand in the DFT code, with the same PAW files. A threshold shift is the vacuum step of a blank, which is the same stack with a layer of HfO₂, less this stack's.", "check_against_measurements": "This method missed its check: for six elements, differences between mean shifts were 0.32 V off, where 0.25 was allowed and predicting no change gives 0.44. That supports a large change's direction, and not its size. The other quantities are unchecked. Measured with Al alone, in other stacks: +40 mV for each 10¹⁴/cm² (Suarez-Segovia et al., IEEE Electron Device Letters), and +0.12 V for 0.56 nm of its oxide (Zheng et al., IEEE Transactions on Electron Devices, 2022). No measured shift was compared for Zr.", "limits": "There is no silicon channel, gate metal or fixed charge, and the layer was put at the interface by hand. The potentials have no explicit long-range electrostatics. PET-MAD's energies favour large dipoles more than r²SCAN's do, so it probably exaggerates differences between layers. The slab's free faces can set its gap. The melt's height is fixed by an assumed volume for each oxide, which the added thickness mostly repeats.", "note": "This is one small glass. Its step scatters from glass to glass by 0.6 to 1.2 V, depending on the layer, so only the mean of many is a prediction. A state's shares are as the DFT code divides it among the atoms, and another division would give other shares.", "zero_of_the_shifts": "The blank only adds HfO₂ to HfO₂, which should shift nothing, yet its vacuum step lies 0.26 ± 0.05 V from that of the stack with no layer, for an unknown cause. So the zero of these shifts is unsure by about that much, and those from the blank were mostly more negative than the measured ones.", "threshold_shift_of_all_cells_V": {"mean": 0.092, "standard_error": 0.076, "cells": 128, "mean_from_the_stack_with_no_layer": 0.357}, "r2SCAN": {"vacuum_step_hafnia_less_silica_eV": -0.203, "slab_gap_eV": 3.59, "highest_filled_state_shares": {"Si": 0.0, "O": 0.95, "Hf": 0.05, "Zr": 0.0, "Al": 0.0}, "lowest_empty_state_shares": {"Si": 0.01, "O": 0.35, "Hf": 0.25, "Zr": 0.38, "Al": 0.01}, "threshold_shift_V": -0.649, "largest_force_left_eV_per_angstrom": 0.098, "dopants": {"Al": {"effective_coordination_number": 4.12, "oxygen_bond_angstrom": 1.798, "share_of_its_oxygens_on_Si": 0.33, "share_of_its_oxygens_on_Hf": 0.73}, "Zr": {"effective_coordination_number": 5.06, "oxygen_bond_angstrom": 2.093, "share_of_its_oxygens_on_Si": 0.35, "share_of_its_oxygens_on_Hf": 0.65}}, "Si_O_Si_bridges": 42, "oxygens_on_one_Si": 12, "O_O_bonds": 0}, "structure_from_the_learned_potentials": {"cell_angstrom": [10.5, 10.5, 29.0], "elements": "Si O Si O O O O O O Si O O O O Si Si O Si O Si O O O O Si O Si Si O O Si O O Si Si Si O O O Si O Si O O O Si Si Si Si O O O O O O O O O O O Si Si O O Si O O Si O O O O O O O Hf Hf O O Hf O O O Hf O O Hf O Hf O O Hf O Hf O O Hf Hf O O Hf O O Hf O O O O Hf Hf Hf O O O O O Hf O Hf O O O O O O O O Hf Hf O O O Hf Hf Hf O O O O O O Hf Hf O O O Zr O Zr O Al O O O O Al Al O O Zr Zr Al O O O O", "tags": "0001010000110101000111100111100111110110010100100001100100011101111000111121211111212121212121111122121121212222111221222221121112212212122212221111111111111111111111", "positions_angstrom": [[9.522, 5.212, 6.532], [1.116, 10.161, 7.742], [8.882, 2.516, 6.525], [1.422, 10.263, 11.865], [2.77, 6.05, 5.7], [8.192, 2.78, 12.597], [8.828, 3.955, 5.748], [6.67, 3.954, 9.098], [2.35, 8.626, 5.817], [1.227, 9.735, 6.153], [0.048, 7.913, 12.45], [0.836, 5.33, 12.402], [7.623, 1.512, 6.258], [4.657, 8.273, 10.22], [9.323, 7.994, 6.472], [3.348, 4.452, 9.261], [2.025, 3.406, 5.437], [4.542, 7.228, 8.983], [2.175, 1.933, 7.488], [2.78, 0.627, 11.408], [8.704, 1.18, 10.572], [0.676, 1.856, 9.531], [2.401, 2.228, 11.642], [5.944, 7.46, 8.164], [6.15, 8.318, 6.784], [4.08, 0.381, 12.265], [10.123, 6.358, 12.017], [10.262, 7.905, 9.579], [2.789, 0.46, 9.752], [8.635, 5.38, 7.9], [1.447, 2.0, 6.03], [6.884, 9.698, 10.596], [6.124, 2.311, 11.094], [8.313, 10.421, 14.846], [9.05, 2.591, 11.254], [1.292, 2.86, 10.637], [1.71, 0.561, 5.31], [4.223, 3.134, 9.565], [5.463, 8.703, 12.743], [3.375, 7.465, 6.268], [9.518, 6.581, 5.689], [6.596, 3.004, 12.49], [7.717, 8.217, 6.364], [4.197, 5.77, 9.643], [3.365, 7.484, 7.893], [2.111, 4.739, 6.413], [1.417, 8.58, 11.778], [8.258, 4.146, 8.875], [6.875, 0.624, 7.424], [3.033, 4.495, 7.709], [9.944, 7.774, 7.978], [6.036, 2.663, 13.96], [0.093, 2.851, 11.788], [5.924, 9.937, 6.876], [8.842, 2.826, 8.123], [9.442, 9.204, 10.096], [4.935, 7.755, 5.813], [0.576, 4.932, 6.912], [10.242, 9.147, 5.783], [1.308, 8.184, 10.179], [8.24, 10.251, 9.905], [5.762, 2.685, 9.537], [5.98, 1.523, 8.416], [9.866, 6.543, 10.385], [5.954, 8.478, 11.226], [8.889, 3.934, 10.346], [8.813, 5.862, 12.783], [1.67, 0.915, 8.64], [10.326, 1.927, 6.153], [8.086, 10.448, 8.269], [1.918, 4.219, 10.043], [2.411, 8.356, 13.028], [8.371, 1.568, 19.876], [3.242, 9.251, 18.714], [1.382, 4.684, 23.686], [2.958, 2.008, 15.828], [8.387, 6.13, 22.156], [0.058, 1.649, 17.699], [0.475, 9.964, 16.422], [10.092, 6.293, 19.325], [1.467, 6.337, 20.074], [1.129, 0.946, 19.948], [6.63, 2.294, 21.68], [10.162, 2.385, 19.542], [1.375, 2.241, 23.623], [6.198, 6.454, 17.478], [3.131, 3.537, 23.262], [8.638, 7.678, 18.334], [6.632, 3.544, 23.266], [6.149, 9.037, 18.652], [4.885, 9.935, 23.682], [2.131, 6.124, 16.161], [10.129, 7.536, 21.665], [3.071, 7.445, 19.548], [6.386, 1.467, 17.572], [2.986, 0.886, 17.454], [1.417, 10.364, 18.269], [6.799, 7.56, 15.906], [6.635, 10.264, 21.869], [8.388, 9.942, 23.68], [6.449, 2.175, 19.491], [3.135, 5.008, 21.87], [3.218, 3.745, 16.858], [6.783, 7.31, 19.359], [10.131, 10.263, 21.859], [10.147, 4.293, 19.207], [3.13, 2.287, 21.674], [3.162, 6.27, 17.899], [4.885, 0.878, 22.16], [10.135, 8.79, 23.248], [1.383, 0.875, 22.148], [10.124, 2.29, 21.668], [8.201, 9.185, 15.962], [3.95, 5.932, 15.383], [8.24, 6.058, 20.114], [8.383, 2.248, 23.632], [4.885, 6.126, 22.159], [2.749, 0.151, 14.701], [3.136, 8.789, 23.252], [6.645, 7.542, 21.674], [3.138, 7.535, 21.67], [3.137, 10.26, 21.862], [4.879, 4.687, 23.69], [0.207, 6.15, 17.32], [0.642, 8.481, 18.574], [1.384, 7.494, 23.618], [5.062, 0.852, 19.798], [9.953, 8.202, 16.867], [5.08, 4.622, 14.407], [8.394, 7.498, 23.631], [6.634, 5.014, 21.877], [5.583, 3.885, 19.054], [8.383, 0.882, 22.154], [1.384, 6.121, 22.152], [4.75, 4.871, 17.628], [4.878, 2.244, 23.636], [5.866, 3.899, 16.104], [4.89, 7.494, 23.629], [8.384, 4.692, 23.687], [10.134, 5.008, 21.866], [4.885, 6.586, 19.92], [6.64, 8.792, 23.258], [10.13, 3.538, 23.258], [1.386, 9.935, 23.673], [6.388, 6.349, 14.3], [0.888, 2.306, 15.048], [1.159, 9.524, 14.411], [5.308, 9.0, 15.883], [4.876, 10.09, 14.032], [3.229, 3.591, 14.071], [6.459, 2.111, 15.818], [0.791, 5.014, 15.092], [9.722, 10.218, 14.075], [1.236, 7.773, 15.54], [6.806, 7.115, 11.281], [9.725, 5.304, 16.025], [7.12, 6.128, 12.648], [4.858, 1.241, 15.612], [6.13, 4.598, 12.478], [1.304, 3.771, 13.591], [4.945, 10.368, 17.837], [9.889, 2.214, 16.153], [8.77, 6.746, 15.738], [8.312, 1.406, 15.618], [6.897, 0.006, 14.077], [9.125, 3.754, 16.264]]}, "structure_after_r2SCAN": {"cell_angstrom": [10.5, 10.5, 29.0], "elements": "Si O Si O O O O O O Si O O O O Si Si O Si O Si O O O O Si O Si Si O O Si O O Si Si Si O O O Si O Si O O O Si Si Si Si O O O O O O O O O O O Si Si O O Si O O Si O O O O O O O Hf Hf O O Hf O O O Hf O O Hf O Hf O O Hf O Hf O O Hf Hf O O Hf O O Hf O O O O Hf Hf Hf O O O O O Hf O Hf O O O O O O O O Hf Hf O O O Hf Hf Hf O O O O O O Hf Hf O O O Zr O Zr O Al O O O O Al Al O O Zr Zr Al O O O O", "tags": "0001010000110101000111100111100111110110010100100001100100011101111000111121211111212121212121111122121121212222111221222221121112212212122212221111111111111111111111", "positions_angstrom": [[9.522, 5.212, 6.532], [1.116, 10.161, 7.742], [8.882, 2.516, 6.525], [1.38, 10.254, 11.773], [2.77, 6.05, 5.7], [8.128, 2.838, 12.585], [8.828, 3.955, 5.748], [6.67, 3.954, 9.098], [2.35, 8.626, 5.817], [1.227, 9.735, 6.153], [0.063, 7.978, 12.424], [0.755, 5.398, 12.261], [7.623, 1.512, 6.258], [4.63, 8.306, 10.184], [9.323, 7.994, 6.472], [3.334, 4.456, 9.262], [2.025, 3.406, 5.437], [4.542, 7.228, 8.983], [2.175, 1.933, 7.488], [2.741, 0.621, 11.343], [8.659, 1.214, 10.565], [0.647, 1.84, 9.501], [2.357, 2.208, 11.583], [5.944, 7.46, 8.164], [6.15, 8.318, 6.784], [4.073, 0.37, 12.119], [10.046, 6.445, 11.987], [10.242, 7.948, 9.569], [2.798, 0.448, 9.701], [8.635, 5.38, 7.9], [1.447, 2.0, 6.03], [6.874, 9.717, 10.574], [6.098, 2.301, 11.064], [8.073, 10.518, 14.655], [8.995, 2.616, 11.254], [1.252, 2.854, 10.598], [1.71, 0.561, 5.31], [4.211, 3.14, 9.544], [5.433, 8.675, 12.697], [3.375, 7.465, 6.268], [9.518, 6.581, 5.689], [6.525, 3.045, 12.441], [7.717, 8.217, 6.364], [4.176, 5.778, 9.654], [3.365, 7.484, 7.893], [2.111, 4.739, 6.413], [1.463, 8.568, 11.72], [8.258, 4.146, 8.875], [6.875, 0.624, 7.424], [3.033, 4.495, 7.709], [9.944, 7.774, 7.978], [5.88, 2.733, 13.87], [0.052, 2.844, 11.75], [5.924, 9.937, 6.876], [8.842, 2.826, 8.123], [9.471, 9.273, 10.081], [4.935, 7.755, 5.813], [0.576, 4.932, 6.912], [10.242, 9.147, 5.783], [1.306, 8.145, 10.135], [8.232, 10.274, 9.905], [5.748, 2.69, 9.52], [5.98, 1.523, 8.416], [9.756, 6.627, 10.374], [5.934, 8.498, 11.188], [8.887, 3.963, 10.344], [8.746, 5.964, 12.78], [1.67, 0.915, 8.64], [10.326, 1.927, 6.153], [8.086, 10.448, 8.269], [1.895, 4.212, 10.023], [2.482, 8.387, 12.934], [8.025, 1.641, 19.644], [2.941, 9.351, 18.47], [1.008, 4.781, 23.434], [2.751, 2.091, 15.635], [8.014, 6.226, 21.904], [-0.253, 1.718, 17.478], [0.229, 10.071, 16.182], [9.733, 6.33, 19.087], [1.101, 6.407, 19.82], [0.793, 1.042, 19.724], [6.256, 2.39, 21.428], [9.806, 2.45, 19.31], [1.002, 2.337, 23.372], [5.91, 6.512, 17.294], [2.757, 3.633, 23.01], [8.321, 7.749, 18.069], [6.258, 3.64, 23.015], [5.874, 9.135, 18.416], [4.511, 10.031, 23.431], [1.889, 6.247, 15.944], [9.755, 7.633, 21.413], [2.687, 7.559, 19.316], [6.136, 1.55, 17.394], [2.7, 1.008, 17.262], [1.135, 10.49, 18.052], [6.604, 7.632, 15.784], [6.261, 10.36, 21.618], [8.014, 10.038, 23.429], [6.116, 2.28, 19.284], [2.761, 5.104, 21.619], [2.916, 3.823, 16.689], [6.426, 7.401, 19.159], [9.758, 10.359, 21.607], [9.746, 4.349, 18.932], [2.756, 2.383, 21.423], [2.848, 6.383, 17.689], [4.512, 0.974, 21.909], [9.761, 8.886, 22.997], [1.009, 0.971, 21.896], [9.75, 2.387, 21.417], [7.976, 9.287, 15.766], [3.726, 5.971, 15.222], [7.87, 6.143, 19.863], [8.009, 2.345, 23.38], [4.512, 6.222, 21.907], [2.514, 0.245, 14.482], [2.763, 8.885, 23.001], [6.272, 7.638, 21.422], [2.765, 7.631, 21.418], [2.763, 10.356, 21.61], [4.505, 4.783, 23.439], [-0.053, 6.248, 17.103], [0.378, 8.6, 18.357], [1.011, 7.59, 23.366], [4.714, 0.953, 19.552], [9.703, 8.295, 16.673], [4.911, 4.704, 14.261], [8.021, 7.594, 23.379], [6.26, 5.11, 21.625], [5.263, 3.985, 18.862], [8.009, 0.978, 21.902], [1.01, 6.217, 21.9], [4.429, 4.979, 17.45], [4.504, 2.34, 23.384], [5.578, 3.953, 15.97], [4.516, 7.59, 23.377], [8.01, 4.788, 23.436], [9.76, 5.104, 21.615], [4.516, 6.689, 19.672], [6.266, 8.888, 23.007], [9.757, 3.634, 23.006], [1.012, 10.031, 23.421], [6.222, 6.383, 14.194], [0.665, 2.395, 14.879], [0.905, 9.644, 14.238], [5.066, 8.997, 15.701], [4.658, 10.056, 13.925], [3.072, 3.633, 13.921], [6.215, 2.166, 15.664], [0.565, 5.115, 14.9], [9.467, 10.33, 13.846], [1.001, 7.886, 15.325], [6.782, 7.131, 11.192], [9.494, 5.407, 15.788], [7.039, 6.17, 12.592], [4.624, 1.259, 15.465], [6.089, 4.634, 12.364], [1.154, 3.843, 13.474], [4.648, 10.473, 17.66], [9.632, 2.319, 15.936], [8.558, 6.855, 15.514], [8.073, 1.486, 15.448], [6.649, 0.114, 13.918], [8.871, 3.861, 15.978]]}, "run_times": ["melt and quench of 2 cells with the learned potential PET-MAD, 64 runs (166 atoms): 2,160 to 4,729 s each on 4 vCPUs (Intel Xeon).", "r²SCAN relaxation, 128 runs (166 atoms): 83 to 837 s each on 16 vCPUs (AMD EPYC, Intel Xeon).", "HSE06 single point, 4 runs (166 atoms): 379 to 714 s each on 16 vCPUs (AMD EPYC, Intel Xeon)."]}